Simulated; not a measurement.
{"formula": "LiSr2Si3", "space_group": "Fddd", "property": "surface energy and work function", "of": {"face": "(0 0 1)", "terminations": ["LiSi3, with 2 Sr at 2.28 Å beneath it as cut", "2 Sr, with LiSi3 at 2.28 Å beneath it as cut"]}, "method": {"name": "r²SCAN on a slab", "program": "dft", "known_error": "In our r²SCAN tests, work functions were 0.2 eV too low on average and up to 0.7 (37 faces of 16 crystals), and five elements' mean surface energies within 21% of measurement; compounds' are untested."}, "notes": ["The surface stress is rough: in our test on one face of a metal, it went from 0.8 to 1.9 N/m with the mesh and the thickness.", "The cut breaks 28.5 Sr–Si (3.24 to 3.44 Å) and 9.5 Li–Sr (3.35 to 3.37 Å) bonds per nm², for the two new faces together.", "The slab's two sides differ, so its energy and stress are their means, and any pair of numbers is in the order of the terminations.", "The slab is bare and stoichiometric. A learned potential (PET-OMat) chose its cut and starting positions, from which r²SCAN relaxed it, with its middle held. A reconstruction may have been missed, and no other thickness was tried."], "caution": "Some of these results are doubtful; see the notes after them.", "values": {"mean_surface_energy_J_per_m2": 1.0, "work_function_eV": [4.06, 3.18], "mean_tensile_surface_stress_averaged_over_directions_N_per_m": -0.1, "outer_atoms_move_out_from_slab_middle_A": [{"Si": -0.15, "Li": 0.44}, {"Sr": -0.04}]}, "structure": {"origin_choice": 2, "cell": {"a": 8.523, "b": 14.813, "c": 18.245}, "sites": [["Li", "16f", 0.125, 0.2922, 0.125], ["Sr", "16g", 0.125, 0.125, 0.0009], ["Sr", "16g", 0.125, 0.125, 0.5006], ["Si", "16f", 0.125, 0.4642, 0.125], ["Si", "32h", 0.1154, 0.2949, 0.878]], "relaxed_in": "r²SCAN", "starting_structure": "a calculated one from the Materials Project", "slab": {"atoms": 48, "thickness_A": 18.2, "surface_cell": {"a": 8.52, "b": 8.55, "gamma": 60.1}}}, "ground_state": {"method": "r²SCAN", "program": "dft", "energy_above_hull_meV_per_atom": 0, "magnetic_order": "none"}, "notes_on_the_results": {"notes": ["Those differ slightly, which adds to the error of any difference between the runs, and can by itself fail a check.", "Another cut of this face gives 0.94 J/m².", "The remaining notes are on the crystal's structure and ground state.", "The ground state's bands, in r²SCAN, touch or overlap only slightly, and that functional can close a real gap."]}, "run_times": {"this_property": ["The learned potential PET-OMat, first guess at the structure, which DFT may not use (24 atoms): 12 s on 4 vCPUs (AMD EPYC).", "The learned potential PET-OMat, screening and relaxations of candidate slabs, 4 runs: from 49 s (at most 112 atoms, 1 face) to 5.0 min (at most 112 atoms, 13 faces) on 16 vCPUs (AMD EPYC), summing to 9.7 min.", "r²SCAN relaxation in a fixed cell, 4 runs (48 atoms, cell with vacuum): from 39 s to 65 s (both of those: 20 k-points, 5 steps) on 16 vCPUs (AMD EPYC), summing to 3.8 min.", "r²SCAN single point, 6 runs: from 20 s (48 atoms, 35 k-points, cell with vacuum) to 72 s (24 atoms, 378 k-points) on 16 vCPUs (AMD EPYC), summing to 5.0 min.", "r²SCAN single point with band energies (48 atoms, 35 k-points, bands at 14 k-points, cell with vacuum): 36 s on 16 vCPUs (AMD EPYC).", "r²SCAN single point (48 atoms, 49 k-points, cell with vacuum): 1.8 min on 16 vCPUs (AMD EPYC).", "Together these used 5.6 vCPU-hours.", "These runs were for 4 cuts of its faces together."]}}